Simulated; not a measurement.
{"series": "Exchange of Me in CdMe2 with a co-reactant, in the gas", "what_changes": "the co-reactant", "about": "These values are gathered from the members' own records, and the series may have further members that aren't given here. A pair of members is compared in the methods that have both. The methods disagree on it if two put it in opposite orders, each by more than any stated margin, and it's otherwise too close to tell if one is within that margin. Signs are counted likewise. A percentage is null where the mean size is within the margin. Agreement between methods doesn't show that they're right.", "quantities": [{"quantity": "the reaction's enthalpy at 298 K, in kJ/mol", "methods_and_checks": ["Single points, in Gaussian bases, on PBE0-D3(BJ) structures, with shared vibrational and spin–orbit terms. CCSD(T) is in a triple-zeta basis, with MP2's correction to quadruple zeta. A member may never have been made. The check that follows covers only the members that are marked as within it. On 30 measured exchange enthalpies (nearly all the mean, per ligand, of replacing all of a centre's halides, methyls or hydrides with HF or water), ωB97M-V is off by a mean of 5 kJ/mol (11%), and passes the marks that were set beforehand."], "members": [{"member": "HF, which leaves F on the centre and gives H–Me", "ωB97M-V": -86.1, "PBE0-D3(BJ)": -81.2, "r²SCAN-D4": -95.1, "ωB97M(2)": -84.9, "CCSD(T)": -75.8}, {"member": "NH3, which leaves NH2 on the centre and gives H–Me", "note": "In PBE0-D3(BJ), the saddle keeps 1 stray imaginary mode, of up to 49i cm⁻¹, which pushing the atoms that way didn't remove.", "ωB97M-V": -19.3, "PBE0-D3(BJ)": -17.7, "r²SCAN-D4": -23.5, "ωB97M(2)": -21.4, "CCSD(T)": -20.0}, {"member": "H2O, which leaves OH on the centre and gives H–Me", "ωB97M-V": -42.9, "PBE0-D3(BJ)": -39.7, "r²SCAN-D4": -50.8, "ωB97M(2)": -45.4, "CCSD(T)": -40.5}], "agreement": {"margin": 4.0, "all methods": {"on_each_member's_sign": {"agree": 3, "disagree": 0}, "on_each_pair's_order": {"agree": 3, "disagree": 0}}, "PBE0-D3(BJ) against ωB97M-V": {"on_each_member's_sign": {"agree": 3, "disagree": 0}, "on_each_pair's_order": {"agree": 3, "disagree": 0}, "mean_difference": 3.23, "mean_absolute_difference_as_percent_of_the_mean_size": 6.5, "mean_absolute_difference_in_changes_between_members_as_percent_of_their_mean_size": 4.9}, "r²SCAN-D4 against ωB97M-V": {"on_each_member's_sign": {"agree": 3, "disagree": 0}, "on_each_pair's_order": {"agree": 3, "disagree": 0}, "mean_difference": -7.03, "mean_absolute_difference_as_percent_of_the_mean_size": 14.2, "mean_absolute_difference_in_changes_between_members_as_percent_of_their_mean_size": 7.2}, "ωB97M(2) against ωB97M-V": {"on_each_member's_sign": {"agree": 3, "disagree": 0}, "on_each_pair's_order": {"agree": 3, "disagree": 0}, "mean_difference": -1.13, "mean_absolute_difference_as_percent_of_the_mean_size": 3.9, "mean_absolute_difference_in_changes_between_members_as_percent_of_their_mean_size": 5.5}, "CCSD(T) against ωB97M-V": {"on_each_member's_sign": {"agree": 3, "disagree": 0}, "on_each_pair's_order": {"agree": 3, "disagree": 0}, "mean_difference": 4.0, "mean_absolute_difference_as_percent_of_the_mean_size": 9.0, "mean_absolute_difference_in_changes_between_members_as_percent_of_their_mean_size": 16.5}}}, {"quantity": "the saddle point's enthalpy over the separate reactants at 298 K, in kJ/mol", "methods_and_checks": ["Single points, in Gaussian bases, on PBE0-D3(BJ) structures, with shared vibrational and spin–orbit terms. CCSD(T) is in a triple-zeta basis, with MP2's correction to quadruple zeta. A member may never have been made. The check that follows covers only the members that are marked as within it. A check on 9 measured activation energies (of β-hydride elimination from alkyls of B, Al and Ga, and of the decay of SiH4, Si2H6 and GeH4) missed its marks, as only 5 gave a saddle in PBE0. With ωB97M-V added for such saddles, 9 of the same cases give one, and ωB97M-V is off by a mean of 10 kJ/mol (6.3%), and most on Si2H6, whose saddle lies under its products. Its changes between like molecules are 83% off, and too few are clear for a verdict. Any complex of the two reactants isn't calculated here. Where a Lewis acid meets a base such as NH3 or H2O, the barrier from their complex can be higher by 100 kJ/mol or more."], "members": [{"member": "HF, which leaves F on the centre and gives H–Me", "ωB97M-V": 33.8, "PBE0-D3(BJ)": 30.5, "r²SCAN-D4": 16.7, "ωB97M(2)": 39.9, "CCSD(T)": 47.6}, {"member": "NH3, which leaves NH2 on the centre and gives H–Me", "note": "In PBE0-D3(BJ), the saddle keeps 1 stray imaginary mode, of up to 49i cm⁻¹, which pushing the atoms that way didn't remove.", "ωB97M-V": 121.5, "PBE0-D3(BJ)": 112.5, "r²SCAN-D4": 105.7, "ωB97M(2)": 125.7, "CCSD(T)": 127.6}, {"member": "H2O, which leaves OH on the centre and gives H–Me", "ωB97M-V": 84.3, "PBE0-D3(BJ)": 79.5, "r²SCAN-D4": 67.8, "ωB97M(2)": 88.6, "CCSD(T)": 93.0}], "agreement": {"margin": 4.0, "all methods": {"on_each_member's_sign": {"agree": 3, "disagree": 0}, "on_each_pair's_order": {"agree": 3, "disagree": 0}}, "PBE0-D3(BJ) against ωB97M-V": {"on_each_member's_sign": {"agree": 3, "disagree": 0}, "on_each_pair's_order": {"agree": 3, "disagree": 0}, "mean_difference": -5.7, "mean_absolute_difference_as_percent_of_the_mean_size": 7.1, "mean_absolute_difference_in_changes_between_members_as_percent_of_their_mean_size": 6.5}, "r²SCAN-D4 against ωB97M-V": {"on_each_member's_sign": {"agree": 3, "disagree": 0}, "on_each_pair's_order": {"agree": 3, "disagree": 0}, "mean_difference": -16.5, "mean_absolute_difference_as_percent_of_the_mean_size": 20.6, "mean_absolute_difference_in_changes_between_members_as_percent_of_their_mean_size": 1.5}, "ωB97M(2) against ωB97M-V": {"on_each_member's_sign": {"agree": 3, "disagree": 0}, "on_each_pair's_order": {"agree": 3, "disagree": 0}, "mean_difference": 4.87, "mean_absolute_difference_as_percent_of_the_mean_size": 6.1, "mean_absolute_difference_in_changes_between_members_as_percent_of_their_mean_size": 2.2}, "CCSD(T) against ωB97M-V": {"on_each_member's_sign": {"agree": 3, "disagree": 0}, "on_each_pair's_order": {"agree": 3, "disagree": 0}, "mean_difference": 9.53, "mean_absolute_difference_as_percent_of_the_mean_size": 11.9, "mean_absolute_difference_in_changes_between_members_as_percent_of_their_mean_size": 8.8}}}]}